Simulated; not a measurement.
{"property": "formation energy and charge levels of a defect in a 2D semiconductor or insulator", "host": "monolayer WS₂ (2H)", "formula": "WS2", "defect": "an interstitial of Al inside the layer", "symbol": "Al_i", "series": ["Interstitials in monolayer WS₂, with what is put in changing", "Monolayers with Al as an interstitial, with the host changing"], "method": "Plane-wave PAW DFT in our DFT code, on a free-standing monolayer that repeats only in its plane, with no symmetry and no vibrations. r²SCAN+rVV10 made 96 rough relaxations in a cell of 48 sites at one k-point, from different sites, remade bonds, random moves and net spins, and from the lowest neutral shapes among 120 relaxations in the learned potential PET-MAD and in another. r²SCAN+rVV10 relaxed the lowest few at each charge in the main cell of 108 sites at Γ, and HSE06, which has no dispersion here, relaxed the lowest few of those, and each charge's shape at the next. r²SCAN+rVV10 also tried HSE06's lowest. rev-vdW-DF2 relaxed only r²SCAN+rVV10's lowest, or failing that HSE06's. Each of these three functionals has its own lattice, which is held. Forces were brought under 0.025 eV/Å. The charges from −2 to +2 were tried. The screened hybrid is a single point on HSE06's structure. It is r²SCAN with a share of exact exchange that follows the sheet's calculated screening, from 7% at short range to 100% at long range. Spin–orbit coupling is only in the values that name it, which are single points with any moment along the normal. Each listed charge's lowest state in the main cell was tested by our DFT code's search for lower electronic states. A charged cell is corrected to a lone defect by our own form of the dielectric-slab correction (after Komsa and others, Phys. Rev. X 4, 031044), with r²SCAN+rVV10's static polarisabilities and the far atoms' potentials.", "lab_check_and_known_error": "This kind missed its lab check for levels, sites and ionisation energies, and passed it for the type of doping. The levels were measured by tunnelling in Mo and W dichalcogenides on substrates, while these sheets are free, and are themselves uncertain by 0.1 to 0.35 eV. With spin–orbit shifts added, HSE06's one-electron levels missed 21 measured depths by 0.30 eV on average (14% of the gap, against a mark of 10%), mostly by being shallower, and ordered 87% of clearly different pairs rightly. Its charge transition levels missed 12 by 0.29 eV (15%), the screened hybrid's by 0.27 (14%), and both ordered only 55% rightly. HSE06 had the measured type of doping in 24 of 26 cases, and the site, shape or spin in 10 of 14, some of them measured on thicker crystals, and two hosts' ionisation energies missed by 3% on average. Before doubtful measurements were set aside those were 25 of 29, 10 of 15 and, for three hosts, 6%. No formation energy was checked against a measurement. In r²SCAN+rVV10, and mostly in Mo and W dichalcogenides, a cell about twice as large moved formation energies and levels by 0.02 eV on average (under 1% of the mean energy or gap), though a shallow carrier's can move by 0.2. In that functional VASP repeated 49 formation energies to 0.02 eV on average (0.7% of their mean size), and 99 levels to under 0.01 eV (0.3% of the gap). In 59 cases from across this kind, a search with three times the starts found an HSE06 state that was over 0.1 eV lower (4% of a typical gap) at 10 of 195 charges, by up to 0.85 eV, though at none in a Mo or W dichalcogenide.", "definitions": "A defect counts as named while its guests stay near their sites and no other atom leaves its own by most of a bond. Other defects of the same atoms, such as swaps, weren't searched in full. Charge transition levels are thermodynamic, between the lowest shapes and spins found at each charge, and include the weakly screened energy of charging a sheet in vacuum. Of the band gaps, only the screened hybrid's and G₀W₀'s have that energy too, so a level just beyond another method's edge (a negative depth) can be inside a free sheet's gap. The screened hybrid's depths can be a few tenths of an eV too large, as its gap is mostly wider than G₀W₀'s and lacks spin–orbit coupling. A substrate or a dielectric would narrow the gap, and make donors and acceptors shallower. A carrier spreads over the cell if its mean weight on the outer half of the atoms is over 60% of that on all. A charge that is only such a carrier isn't counted, and a method that doesn't hold a charge has no value for its levels. A defect that is positive at mid-gap acts as a donor, and one that is negative as an acceptor, while a neutral one may still be a deep trap. There two charges are given where a level lies within 0.1 eV, and a neutral defect's spread carrier counts as given up. The screening length is 2π times the in-plane polarisability. One-electron levels are Kohn–Sham eigenvalues above that method's valence band, aligned by the far atoms with no charge correction. They're among the ten bands on either side of the last filled one, less those that spread over the cell. Without spin or spin–orbit coupling each holds two electrons. HSE06's solid reservoirs have r²SCAN+rVV10's cells, which are scaled to its own minimum unless they hold layers, chains or molecules. In a limit that is rich in one of the host's elements, the monolayer sets the other's, and no further compound is considered. A method in which the monolayer is unstable against its elements has no such limits. Heights count from the bent sheet, and nearest atoms are in Å from the defect's middle, with z along the normal. Moments are Hirshfeld's. A small v is a vacancy.", "notes": ["In HSE06 and r²SCAN+rVV10 neutral Al_i is metastable, since the same atoms are lower as another defect, which is described at the end. No barrier between them was calculated, and no other neutral value is of that form.", "At the charge +2 the atoms ended in HSE06 as another defect than when neutral, or didn't settle, so the levels and the stable charges leave it out.", "In HSE06 the level to the charge +1 lies well inside the valence band, and isn't listed.", "At the charge 0 the atoms ended as another defect than HSE06's, or didn't settle, in rev-vdW-DF2, so those values are left out.", "In r²SCAN+rVV10 the level to the charge -2 lies well inside the conduction band, and isn't listed."], "host_values": {"lattice_constants_Å": {"HSE06": [3.159], "r²SCAN+rVV10": [3.17], "rev-vdW-DF2": [3.173]}, "bonds_in_HSE06_Å": {"W–S": [2.4]}, "band_gap_eV": {"HSE06": 2.36, "screened hybrid": 2.93, "r²SCAN+rVV10": 1.97, "rev-vdW-DF2": 1.86, "r²SCAN+rVV10 with spin–orbit coupling": 1.71, "G₀W₀ from r²SCAN, on HSE06's structure": 2.7}, "valence_band_from_the_vacuum_eV": {"HSE06": -6.11, "screened hybrid": -6.43, "r²SCAN+rVV10": -5.95, "rev-vdW-DF2": -5.93, "r²SCAN+rVV10 with spin–orbit coupling": -5.72}, "static_screening_length_in_r²SCAN+rVV10_Å": 37.7, "formation_energy_eV_per_formula_unit": {"HSE06": -2.74, "r²SCAN+rVV10": -2.55, "rev-vdW-DF2": -2.49}}, "formation_energy_when_neutral_eV": {"caution": "Some of these results are doubtful; see the notes after them.", "from fcc Al": {"HSE06": 5.38, "r²SCAN+rVV10": 5.33}, "notes_on_the_results": {"caution": ["At the charge 0 the same atoms were 2.8 eV lower as another defect, in HSE06, which isn't counted."]}}, "energy_released_as_the_free_neutral_atom_joins_the_sheet_eV": {"HSE06": -1.95, "r²SCAN+rVV10": -1.59}, "charge_with_the_Fermi_level_at_mid_gap": {"HSE06": "0", "screened hybrid": "0", "r²SCAN+rVV10": "0"}, "charges_stable_within_the_gap": {"HSE06": [0, -1], "screened hybrid": [0, -1]}, "charge_transition_levels": [{"transition": "(0/-1)", "caution": "Some of these results are doubtful; see the notes after them.", "from_the_vacuum_eV": {"HSE06": -4.49, "screened hybrid": -4.53, "r²SCAN+rVV10": -4.54, "r²SCAN+rVV10 with spin–orbit coupling": -4.51}, "above_the_valence_band_eV": {"HSE06": 1.62, "screened hybrid": 1.9, "r²SCAN+rVV10": 1.41, "r²SCAN+rVV10 with spin–orbit coupling": 1.21}, "below_the_conduction_band_eV": {"HSE06": 0.74, "screened hybrid": 1.03, "r²SCAN+rVV10": 0.56, "r²SCAN+rVV10 with spin–orbit coupling": 0.5}, "notes_on_the_results": {"caution": ["At the charge 0 the same atoms were 2.8 eV lower as another defect, in HSE06, which isn't counted. At the charge -1 the same atoms were 0.5 eV lower as another defect, in r²SCAN+rVV10's rough search, which isn't counted."]}}], "agreement_of_the_methods": "HSE06 and r²SCAN+rVV10 agree on the sign of the formation energy from the elements, and span 0.05 eV, or 1% of the largest. HSE06, screened hybrid and r²SCAN+rVV10 agree on its charge at mid-gap. From the vacuum, the 3 functionals' (0/-1) levels span 0.05 eV, or 2% of HSE06's gap.", "states": [{"charge": 0, "method": "HSE06", "net_spin_μB": 1, "structure": "One W lies 1.04 Å along the normal from a site of W, with 3 S at 2.25 Å, 1 Al at 2.45 Å and 6 W at 3.34 (×4) and 3.39 (×2) Å. From it, that site's other neighbours are 3 S at 3.52 and 3.59 (×2) Å. One Al lies 1.41 Å along the normal from a site of W, with 3 S at 2.19 Å and 1 W at 2.45 Å.", "largest_moments_μB": ["W 0.65", "W 0.06", "W 0.06", "W 0.05"], "Bader_charges_e": ["W +0.70", "Al +2.27"], "one_electron_levels_in_the_gap_eV": {"HSE06": ["0.31: up, filled, 63% on W, 35% on S", "0.54: up, filled, 68% on W, 31% on S", "1.59: up, empty, 67% on W, 32% on S", "0.37: down, filled, 63% on W, 34% on S", "1.78: down, empty, 66% on W, 32% on S", "2.09: down, empty, 64% on W, 34% on S"], "r²SCAN+rVV10 with spin–orbit coupling": ["0.20: filled", "0.24: filled", "0.49: filled", "0.90: empty", "1.11: empty", "1.42: empty"]}, "nearest_atoms": ["W -0.03 -0.02 -1.03", "Al 0.03 0.02 1.42", "S -0.01 2.16 1.82", "S 1.87 -1.09 1.82", "S -1.85 -1.07 1.78", "S -1.86 -1.08 -1.75", "S 0.03 2.11 -1.77", "S 1.85 -1.03 -1.77", "W -1.60 2.75 0.00", "W 1.58 -2.76 0.00", "W -3.21 0.00 0.00", "W -1.60 -2.78 0.00", "W 3.20 -0.01 0.01", "W 1.59 2.77 0.01", "S 3.16 1.82 1.56", "S -3.17 1.83 1.54", "S 0.00 -3.66 1.54", "S -3.18 1.83 -1.55", "S -0.01 -3.67 -1.55"], "next_states_found": [{"higher_by_eV": {"HSE06": 0.16}, "net_spin_μB": 3, "structure": "One W lies 1.25 Å along the normal from a site of W, with 3 S at 2.25 Å, 1 Al at 2.51 Å and 6 W at 3.44 Å. From it, that site's other neighbours are 3 S at 3.70 Å. One Al lies 1.25 Å along the normal from a site of W, with 3 S at 2.19 Å and 1 W at 2.51 Å."}, {"higher_by_eV": {"HSE06": 1.41}, "net_spin_μB": 1, "structure": "One W lies in the sheet's middle plane, in a hollow, with 1 Al at 2.35 Å, 6 S at 2.38 (×2), 2.43 (×2) and 2.51 (×2) Å and 4 W at 2.44, 2.47, 3.49 and 3.72 Å. One Al lies 0.88 Å sideways from a site of W, with 4 S at 2.19 (×2) and 2.64 (×2) Å and 4 W at 2.35, 2.52, 2.89 and 2.93 Å. From it, that site's other neighbours are 2 S at 3.34 Å."}]}, {"charge": -1, "method": "HSE06", "net_spin_μB": 2, "structure": "One W lies 1.17 Å along the normal from a site of W, with 3 S at 2.26 Å, 1 Al at 2.43 Å and 6 W at 3.42 Å. From it, that site's other neighbours are 3 S at 3.64 Å. One Al lies 1.25 Å along the normal from a site of W, with 3 S at 2.20 Å and 1 W at 2.43 Å.", "largest_moments_μB": ["W 1.25", "S 0.07", "S 0.07", "S 0.07", "W 0.06", "W 0.06", "W 0.06"], "Bader_charges_e": ["W +0.52", "Al +2.25"], "one_electron_levels_in_the_gap_eV": {"HSE06": ["0.68: up, filled, 65% on W, 31% on S", "0.94 (×2): up, filled, 69% on W, 30% on S", "0.08 (×2): down, filled, 56% on W, 36% on S, 9% on Al", "0.88: down, filled, 64% on W, 29% on S, 7% on Al"], "r²SCAN+rVV10 with spin–orbit coupling": ["0.02: filled", "0.50: filled", "0.62: filled", "0.79: filled", "0.83: filled", "1.69: empty"]}, "charge_correction_eV": 0.79, "nearest_atoms": ["W 0.00 0.00 -1.18", "Al 0.00 0.00 1.24", "S 0.00 2.14 1.77", "S 1.85 -1.07 1.77", "S -1.85 -1.07 1.77", "S 1.88 -1.09 -1.78", "S 0.00 2.17 -1.78", "S -1.88 -1.09 -1.78", "W -1.59 2.79 -0.02", "W 1.62 -2.77 -0.02", "W 3.21 -0.01 -0.02", "W 1.59 2.79 -0.02", "W -3.21 -0.01 -0.02", "W -1.62 -2.77 -0.02", "S 3.16 1.82 1.53", "S -3.16 1.82 1.53", "S 0.00 -3.64 1.53", "S 3.18 1.83 -1.55", "S -3.18 1.83 -1.55", "S 0.00 -3.67 -1.55"], "next_states_found": [{"higher_by_eV": {"HSE06": 0.27}, "net_spin_μB": 0, "structure": "One W lies 1.13 Å along the normal and 0.64 Å sideways from a site of W, with 4 S at 2.26 (×2), 2.35 and 2.84 Å, 1 Al at 2.46 Å and 4 W at 2.88 (×2) and 3.54 (×2) Å. From it, that site's other neighbours are 3 S at 3.53 (×2) and 3.96 Å. One Al lies 1.26 Å along the normal and 0.12 Å sideways from a site of W, with 3 S at 2.21 Å and 3 W at 2.46 and 3.39 (×2) Å."}]}], "lowest_neutral_shapes_of_the_search": [{"method": "r²SCAN+rVV10, roughly, in the small cell", "above_the_lowest_eV": 0.0, "net_spin_μB": 1, "structure": "One W lies 1.13 Å along the normal from a site of W, with 3 S at 2.24 Å, 1 Al at 2.46 Å and 6 W at 3.39 Å. From it, that site's other neighbours are 3 S at 3.61 and 3.64 (×2) Å. One Al lies 1.32 Å along the normal from a site of W, with 3 S at 2.19 Å and 1 W at 2.46 Å."}, {"method": "r²SCAN+rVV10, roughly, in the small cell", "above_the_lowest_eV": 1.75, "net_spin_μB": 1, "structure": "One W lies in the sheet's middle plane, in a hollow, with 1 Al at 2.34 Å, 6 S at 2.37 (×2), 2.44 (×2) and 2.52 (×2) Å and 4 W at 2.41, 2.46, 3.48 and 3.72 Å. One Al lies 0.90 Å sideways from a site of W, with 4 S at 2.18 (×2) and 2.58 (×2) Å and 4 W at 2.34, 2.47, 2.84 and 2.93 Å. From it, that site's other neighbours are 2 S at 3.32 and 3.34 Å. Of the host's atoms, these have drawn together: W–W from 3.17 to 2.80 Å and W–W from 3.17 to 2.81 Å."}], "the_same_neutral_atoms_as_another_defect": {"lower_by_eV": {"HSE06": 2.8, "r²SCAN+rVV10": 2.76}, "method": "HSE06", "net_spin_μB": 1, "structure": "One Al lies 1.84 Å beyond the sheet's outer plane of atoms, in line with a site of W along the normal, with 3 S at 2.62 Å and 1 W at 3.39 Å."}, "run_times": ["r²SCAN+rVV10 single point in our DFT code (48 atoms): 13 s on 4 vCPUs (AMD EPYC).", "r²SCAN+rVV10 rough relaxations of the search, up to eight in turn, in our DFT code, 21 runs (49 atoms): 37 to 2,083 s each on 4 vCPUs (AMD EPYC 9755, Intel Xeon).", "relaxations with a learned potential, and not DFT (49 atoms): 14 s on one shared H100.", "relaxations with the learned potential PET-MAD, and not DFT (49 atoms): 115 s on 16 vCPUs (Intel Xeon).", "r²SCAN+rVV10 single point in our DFT code, 4 runs (108 to 109 atoms): 21 to 148 s each on 16 vCPUs (AMD EPYC, Intel Xeon).", "r²SCAN+rVV10 relaxation in our DFT code, 11 runs (109 atoms): 72 to 392 s each on 16 vCPUs (AMD EPYC, Intel Xeon).", "HSE06 single point in our DFT code (108 atoms): 15 s on one H200.", "HSE06 relaxation in our DFT code, 10 runs (109 atoms): 16 to 45 s each on one H100.", "HSE06 relaxation in our DFT code (109 atoms): 760 s on 16 vCPUs (Intel Xeon).", "r²SCAN+rVV10 search for a lower electronic state in our DFT code, 4 runs (109 atoms): 291 to 624 s each on 16 vCPUs (Intel Xeon).", "HSE06 search for a lower electronic state in our DFT code (109 atoms): 1,466 s on 16 vCPUs (AMD EPYC).", "HSE06 search for a lower electronic state in our DFT code, 3 runs (109 atoms): 37 to 61 s each on one H100.", "screened hybrid single point in our DFT code (108 atoms): 20 s on one H200.", "screened hybrid single point with a search for a lower electronic state in our DFT code, 2 runs (109 atoms): 75 to 103 s each on one H100.", "rev-vdW-DF2 single point in our DFT code (108 atoms): 19 s on 16 vCPUs (AMD EPYC).", "rev-vdW-DF2 relaxation with a search for a lower electronic state in our DFT code, 2 runs (109 atoms): 311 to 428 s each on 16 vCPUs (Intel Xeon).", "r²SCAN+rVV10 spin–orbit single point in our DFT code (108 atoms): 9 s on one H200.", "r²SCAN+rVV10 spin–orbit single point with a search for a lower electronic state in our DFT code, 2 runs (109 atoms): 34 to 36 s each on one H100."]}